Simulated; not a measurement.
{"formula": "Zr3Pt2In3", "space_group": "P-62m", "property": "optical response and colour of a metal", "method": {"name": "r²SCAN", "program": "dft", "known_error": "In our tests on 21 metals, its reflectance near 633 nm missed the measured one by 4 percentage points in the median, but by 19 to 28 in copper, TiN and AuAl₂, and in an earlier test by 38 in VN."}, "notes": ["The spectrum is that of independent particles, without local fields or spin–orbit coupling. The free electrons' damping isn't calculated, but taken as 0.1 eV. The transitions between bands are smeared by 0.1 eV, and their lifetimes, which would smooth peaks and dips, are left out.", "A reflectance is a flat surface's at normal incidence, and the colour is that of its mirror reflection in daylight. They and ε are means over polarisations. The film is free-standing and has that mean ε, and the sunlight is AM1.5G. The sphere is far smaller than the wavelength, and a value for a range is a mean over photon energy.", "The lowest plasmon is taken as the first energy at which ε₁ rises through zero with an ε₂ under 2, or under 5 if that zero is sharp. The strongest peak of energy loss can lie far higher. Over 8 eV ε₁ often grazes zero, so the plasmon can be many eV wide, and another zero could have counted. Its energy hasn't been tested against measurement."], "values": {"unscreened_plasma_energy_of_free_electrons_eV": 3.13, "least_unscreened_plasma_energy_over_polarisations_eV": 2.33, "polarisation_of_plasmon_and_onset": "along c", "lowest_plasmon_eV": 13.65, "interband_onset_eV": null, "reflectance_percent": {"450 nm": 53, "550 nm": 54, "633 nm": 58, "650 nm": 59}, "permittivity_at_633_nm": {"ε1": -1.8, "ε2": 24}, "interband_ε2": {"0.5 eV": 51, "0.75 eV": 40, "1 eV": 37, "1.25 eV": 43, "1.5 eV": 34, "2 eV": 23, "3 eV": 14, "5 eV": 10}, "plasmonic_quality_−ε1/ε2_at_633_nm": 0.08, "colour_CIELAB": {"L*": 79, "a*": 1, "b*": 2, "C*": 3}, "sunlight_absorbed_by_an_opaque_piece_percent": 41, "daylight_through_a_10_nm_film_percent": 21, "width_of_hyperbolic_range_eV": 0.0, "absorption_of_a_small_sphere_in_water_um2_per_um3": {"400 to 700 nm": 14, "700 to 1350 nm": 3.6}, "mean_interband_ε2_from_800_to_2500_nm": 40}, "structure": {"cell": {"a": 7.463, "c": 3.412}, "sites": [["Zr", "3f", 0.4161, 0, 0], ["Pt", "2d", "1/3", "2/3", 0.5], ["In", "3g", 0.7669, 0, 0.5]], "relaxed_in": "r²SCAN", "starting_structure": "a calculated one from the Alexandria database"}, "ground_state": {"method": "r²SCAN", "program": "dft", "energy_above_hull_meV_per_atom": 16, "magnetic_order": "none"}, "notes_on_the_results": {"notes": ["The free electrons' plasma energy is 3.13 eV (2.3 across c and 4.3 along c). The plasmon is given for light polarised along c, where the crystal conducts best. That polarisation's ε₁ first rises through zero at 0.71 eV, but with an ε₂ of 36 that is too damped to count as a plasmon. The lowest zero that is sharp, or has little loss, is the plasmon at 13.65 eV.", "Up to 8 eV, the mean ε₂ of the transitions between bands has local peaks of 45 at 1.2 eV and 16 at 4.3 eV. For light polarised along c, the ε₂ of the transitions between bands is already over 1 at 0.3 eV, the lowest energy that is looked at, so no onset is given. A clear window, in which it stays under 1 just above the plasmon, is looked for only where the plasmon lies under 5 eV.", "At 633 nm, depending on the polarisation, it reflects 59% across c and 56% along c, a contrast of 3 points.", "The absorption of a small sphere of it in water has no strong, clear peak between 0.5 and 5 eV, but rises to 52 μm² per μm³ by 5 eV. The sphere's plasmon needs ε₁ near −3.5 and a small ε₂.", "From 2.23 eV to 3.45 eV, ε₁ is negative for one polarisation and positive for another, and that is the widest of several such stretches. But to count as hyperbolic it has to be larger in size than ε₂ in both, and no such range is 0.05 eV wide. Within that stretch it comes nearest at 3.34 eV, where ε is −1.7 + 11i across c and 1.8 + 13i along c."]}, "run_times": {"this_property": ["r²SCAN single point with independent-particle optics (8 atoms, 468 k-points, 73 empty bands, k·p interpolation between the k-points): 22 min on 4 vCPUs (AMD EPYC)."]}}